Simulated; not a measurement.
{"formula": "Zr0.95Ti0.05O2", "space_group": "P2_1/c", "property": "random alloy", "of": {"alloy": "Zr1-xTixO2", "x": 0.05}, "method": {"name": "r²SCAN on a special quasirandom cell of 120 atoms, at 0 K and without the entropy of mixing; the gap is HSE06's without spin–orbit coupling, self-consistent on one k-point, plus what a dense mesh adds in the end members, and with degenerate band edges averaged", "program": "The DFT code, and icet 4.0 for the arrangement"}, "notes": ["In our tests two codes' mixing energies differed by up to 1.3 meV per atom, which here would be 0.08 eV in the interaction parameter.", "The cell holds only 2 Ti atoms, so it is a rough stand-in for a random alloy.", "The distances are means over each shared site's 7 nearest atoms.", "The formation energy is relative to ω-Ti (lower in r²SCAN than its usual form), ω-Zr (lower in r²SCAN than its usual form) and O₂ molecules.", "The TiO₂ on the hull lies 14 meV per atom below its usual form, which is in space group P4_2/mnm (COD 9001681)."], "structure": {"cell": {"a": 5.139, "b": 5.209, "c": 5.324, "beta": 99.39}, "sites": [[{"Zr": 0.95, "Ti": 0.05}, "4e", 0.2241, 0.0426, 0.29], ["O", "4e", 0.0503, 0.7429, 0.5238], ["O", "4e", 0.432, 0.169, 0.6539]], "relaxed_in": "r²SCAN", "starting_structure": "one between the relaxed ZrO2 and TiO2, both begun in the structure of ZrO2, which is a measured one from the Crystallography Open Database"}, "values": {"band_gap_eV": 4.63, "band_gap_with_spin_orbit_eV": 4.63, "gap_type": null, "bowing_at_this_x_eV": null, "end_members_gaps_in_this_structure_eV": {"ZrO2": 5.21, "TiO2": 3.84}, "mixing_energy_meV_per_atom": 5.7, "interaction_parameter_eV_per_shared_site": 0.361, "formation_energy_eV_per_atom": -3.713, "density_g_per_cm3": 5.72, "volume_Å3_per_atom": 11.72, "volume_above_vegards_law_percent": 0.2, "mean_nearest_neighbour_distances_Å": {"Zr–O": 2.16, "Ti–O": 2.1}}, "ground_state": {"method": "r²SCAN", "program": "dft", "energy_above_hull_meV_per_atom": 8}, "notes_on_the_results": {"notes": ["The conduction bottom has only 11% of its weight at Γ. So the gap is neither direct nor indirect, and may be that of an impurity level within ZrO2's gap.", "The bowing has no value, since a band edge is unlike the end members'. Taken as they stand, the gaps would give 19.12 eV.", "That figure is of the gap at Γ, which is 5.61 eV in ZrO2 and 4.02 in TiO2.", "The structure is the supercell's average, in ZrO2's symmetry, and the atoms lie up to 0.11 Å from its sites. A learned potential took the relaxation's first steps, and DFT finished it."], "on_the_method": {"known_error": "In our tests on 35 oxides of early transition metals to which it gave over 4 eV, HSE06's gap was always wider than the measured one, mostly an edge of absorption, by 1.0 eV on average."}}, "run_times": {"this_property": ["r²SCAN single point, 5 runs (12 atoms): from 8 s (80 k-points) to 20 s (280 k-points) on 4 vCPUs, summing to 63 s.", "r²SCAN relaxation (12 atoms, 72 k-points, 5 steps): 11 s on 4 vCPUs (Intel Xeon).", "r²SCAN single point with band energies (12 atoms, 72 k-points, bands at 148 k-points): 6 s on 16 vCPUs (Intel Xeon).", "r²SCAN single point with band energies, 2 runs (12 atoms, 72 k-points): 5 s (bands at 31 k-points) and 10 s (bands at 10 k-points) on 4 vCPUs (Intel Xeon).", "The learned potential PET-MAD, first guess at the structure, which DFT may not use (12 atoms): 11 s on 4 vCPUs (AMD EPYC).", "r²SCAN relaxation, 2 runs (12 atoms): 14 s (48 k-points, 6 steps) and 19 s (90 k-points, 7 steps) on 4 vCPUs (AMD EPYC).", "r²SCAN relaxation (120 atoms, 2×2×2 k-mesh, 5 steps): 77 s on 16 vCPUs (AMD EPYC).", "r²SCAN single point, 2 runs (12 atoms): 7 s (80 k-points) and 15 s (320 k-points) on 4 vCPUs (AMD EPYC).", "r²SCAN single point with band energies, 2 runs: 6 s (12 atoms, 90 k-points, bands at 181 k-points) and 25 s (120 atoms, 1 k-point, bands at 4 k-points) on 16 vCPUs (AMD EPYC).", "r²SCAN single point with band energies, 3 runs (12 atoms): from 5 s (10 k-points, bands at 4 k-points) to 9 s (90 k-points, bands at 48 k-points) on 4 vCPUs (AMD EPYC), summing to 19 s.", "The learned potential PET-MAD, relaxations of the shaken end members, with the choice of their supercell (120 atoms): 88 s on 4 vCPUs (AMD EPYC).", "HSE06 single point with band energies, 4 runs (12 atoms, bands at 4 k-points): from 10 s (40 k-points) to 17 s (90 k-points) on 16 vCPUs (AMD EPYC), summing to 52 s.", "icet and the learned potential PET-MAD, search for a special quasirandom structure, and its relaxation to start DFT from (120 atoms): 50 s on 4 vCPUs (Intel Xeon).", "r²SCAN+SOC single point with band energies, 2 runs (12 atoms, 10 k-points, bands at 4 k-points): 9 to 11 s each on 4 vCPUs (AMD EPYC).", "HSE06 single point with unfolded bands (120 atoms, 1 k-point, bands at 4 k-points): 28 min on 16 vCPUs (AMD EPYC).", "Together these used 8.6 vCPU-hours.", "Its runs, timed or not, include those on its pure end members."]}}